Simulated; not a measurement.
{"formula": "CH14CoN11O7", "space_group": "I4_1md", "property": "refractive index and optical absorption", "method": {"name": "r²SCAN+rVV10 by independent particles, moved to HSE06's gap, without excitons, local fields, phonons or spin–orbit coupling", "program": "dft"}, "notes": ["The onsets rest on HSE06's gap, which is too narrow in such crystals, and leave out excitons, which lower a real edge and so take back much of that error, or reverse it. In our two tests, that gap lay 0.3 and 0.4 eV above the measured edge of absorption.", "Coordinates of k are in the reciprocal axes of the conventional cell.", "The remaining notes are on the crystal's structure and ground state.", "In a crystal of molecules, the gap in r²SCAN+rVV10 was typically 35 to 45% narrower than by G₀W₀ in our tests."], "caution": "Some of these results are doubtful; see the notes after them.", "values": {"refractive_index_at_long_wavelengths": 1.76, "electronic_permittivity": 3.09, "refractive_index_at_589_nm": 1.8, "refractive_index_at_589_nm_by_polarisation": {"across c": 1.73, "along c": 1.92}, "birefringence_at_long_wavelengths": 0.153, "birefringence_at_589_nm": 0.19, "abbe_number": 24, "onset_of_direct_absorption_at_1_per_μm_eV": 3.62, "onset_above_band_gap_eV": 0.02, "onset_of_direct_absorption_at_10_per_μm_eV": 5.04, "direct_absorption_at_589_nm_per_μm": 0, "efficiency_of_an_ideal_solar_cell_0.5_μm_thick_by_direct_absorption_percent": 0.6}, "structure": {"cell": {"a": 7.778, "c": 18.923}, "sites": [["Co", "4a", 0, 0, -0.0004], ["C", "4a", 0, 0, 0.4471], ["O", "4a", 0, 0, 0.7049], ["O", "8b", 0, 0.3601, 0.8029], ["O", "8b", 0, 0.362, 0.116], ["O", "8b", 0, 0.3624, 0.3841], ["N", "4a", 0, 0, 0.1014], ["N", "4a", 0, 0, 0.5228], ["N", "4a", 0, 0, 0.8982], ["N", "8b", 0, 0.357, 0.6585], ["N", "8b", 0, 0.4143, 0.5928], ["N", "16c", 0.1732, 0.3196, 0.249], ["H", "8b", 0, 0.1004, 0.6742], ["H", "16c", 0.1332, 0.2954, 0.0019], ["H", "16c", 0.157, 0.2375, 0.2905], ["H", "16c", 0.1634, 0.2481, 0.2039]], "relaxed_in": "r²SCAN+rVV10", "starting_structure": "a measured one from the Crystallography Open Database"}, "ground_state": {"method": "r²SCAN+rVV10", "program": "dft", "energy_above_hull_meV_per_atom": 305, "magnetic_order": "none"}, "notes_on_the_results": {"notes": ["The shift to HSE06's gap, of 1.34 eV, is probably set by d or f levels. It would then be false for the other transitions, and this spectrum far from the real one.", "Every transition is moved up by 1.34 eV, which makes the least direct gap 3.61 eV, as in HSE06. That is also its band gap, to within 0.02 eV.", "The transition across r²SCAN+rVV10's least direct gap, at a point near k = (0.33, 0, 0), is forbidden or nearly so: its Kane energy 2|p|²/m is under 0.01 eV. The first transition at that point whose mean Kane energy is 1 eV or more lies 1.50 eV higher.", "Some polarisation reaches 1 per μm at 3.61 eV, and at 3.79 eV all of them do, a spread of 0.18 eV. By axis, it is first reached at 3.79 eV across c and 3.61 eV along c. In between, the strongest absorption falls back to 1.4 per μm, at 3.74 eV.", "Up to 11 eV, the mean ε₂, smoothed by 0.1 eV, has 7 peaks, of which the lowest in energy and the most prominent are 6.4 at 5.3 eV, 2.3 at 5.9 eV, 3.2 at 6.7 eV and 3.2 at 8.0 eV.", "If this gap lies between the filled and the empty d levels of Co, HSE06 may overstate it, since in pyrite it sets such levels over 1 eV farther apart than GW does (Zhang and Jiang, 2021, Front. Chem. 9, 747972). The onsets would then be too high, and the index too low."], "on_the_method": {"known_error": "In our test on pyrite, in which so large a shift was set by d levels, this method put the edge of absorption over 1 eV too high."}}, "run_times": {"this_property": ["HSE06 single point with band energies (68 atoms, 16 k-points, bands at 3 k-points): 67 s on 16 vCPUs (Intel Xeon).", "r²SCAN+rVV10 single point with independent-particle optics (68 atoms, 32 k-points, 291 bands, k·p interpolation between the k-points): 72 s on 16 vCPUs (Intel Xeon).", "r²SCAN+rVV10 single point with independent-particle optics (68 atoms, 32 k-points, 1 k-point for the optics, 95 empty bands): 52 s on 16 vCPUs (Intel Xeon).", "Together these used 51 vCPU-minutes."]}}